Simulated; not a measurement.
{"formula": "C9H13N5O3", "space_group": "P-1", "property": "Bader charges", "method": {"name": "r²SCAN+rVV10, with Bader's analysis of the density", "program": "our DFT code", "known_error": "In our tests on over 100 crystals, our DFT code's and VASP's mean charges of an element differed by 0.01 e in the median, and by about 0.3 e at most, in perchlorates, where our DFT code's match a calculation with all the electrons."}, "notes": ["Sites are numbered by element in the order of the structure's list, and are given only where an element's atoms differ by 0.05 e or more.", "A Bader charge is not an oxidation state: in a salt it's usually smaller, and in an alloy it also counts how the atoms share the space.", "Our own script averages the atoms' charges, and gives any maximum of the density on a bond between two like atoms of a non-metal or metalloid to those atoms.", "The remaining notes are on the crystal's structure and ground state.", "In a crystal of molecules, the gap in r²SCAN+rVV10 was typically 35 to 45% narrower than by G₀W₀ in our tests."], "structure": {"cell": {"a": 7.31, "b": 8.296, "c": 8.886, "alpha": 89.92, "beta": 92.26, "gamma": 109.05}, "sites": [["C", "2i", 0.0868, 0.3304, 0.0219], ["C", "2i", 0.1047, 0.3597, 0.7572], ["C", "2i", 0.134, 0.3653, 0.2585], ["C", "2i", 0.1571, 0.8771, 0.1408], ["C", "2i", 0.2388, 0.4803, 0.045], ["C", "2i", 0.2465, 0.0029, 0.5428], ["C", "2i", 0.3335, 0.5836, 0.9256], ["C", "2i", 0.3411, 0.6011, 0.6492], ["C", "2i", 0.3618, 0.1172, 0.6671], ["H", "2i", 0.121, 0.3496, 0.3791], ["H", "2i", 0.1218, 0.9948, 0.129], ["H", "2i", 0.1069, 0.9199, 0.5779], ["H", "2i", 0.2175, 0.8715, 0.2534], ["H", "2i", 0.2047, 0.9605, 0.8257], ["H", "2i", 0.2257, 0.0809, 0.4492], ["H", "2i", 0.2281, 0.6287, 0.5808], ["H", "2i", 0.2615, 0.8723, 0.0582], ["H", "2i", 0.3276, 0.9225, 0.5032], ["H", "2i", 0.3659, 0.6038, 0.2574], ["H", "2i", 0.3934, 0.1426, 0.8957], ["H", "2i", 0.4023, 0.5224, 0.5831], ["H", "2i", 0.453, 0.7184, 0.6845], ["O", "2i", 0.0498, 0.3103, 0.6282], ["O", "2i", 0.4652, 0.722, 0.9375], ["O", "2i", 0.502, 0.7521, 0.3637], ["N", "2i", 0.0204, 0.2577, 0.1543], ["N", "2i", 0.0156, 0.2721, 0.881], ["N", "2i", 0.266, 0.4998, 0.1984], ["N", "2i", 0.2595, 0.5099, 0.7845], ["N", "2i", 0.3148, 0.0709, 0.8076]], "relaxed_in": "r²SCAN+rVV10", "starting_structure": "a measured one from the Crystallography Open Database"}, "values": {"mean_charges_e": {"C": 0.89, "H": 0.18, "O": -1.25, "N": -1.31}, "charges_of_unlike_sites_e": {"C1": 0.99, "C2": 1.92, "C3": 1.06, "C4": 0.31, "C5": 0.46, "C6": -0.03, "C7": 1.43, "C8": 0.32, "C9": 1.53, "H1": 0.17, "H2": 0.06, "H3": 0.05, "H4": 0.1, "H5": 0.49, "H6": 0.04, "H7": 0.07, "H8": 0.07, "H9": 0.07, "H10": 0.57, "H11": 0.5, "H12": 0.06, "H13": 0.08, "N1": -1.26, "N2": -1.33, "N3": -1.37, "N4": -1.24, "N5": -1.35}, "mean_basin_volumes_Å3": {"C": 7.3, "H": 5.3, "O": 17.2, "N": 13.5}}, "ground_state": {"method": "r²SCAN+rVV10", "program": "our DFT code", "energy_above_hull_meV_per_atom": 132, "magnetic_order": "none"}, "notes_on_the_results": {"notes": ["The remaining notes are on the crystal's structure and ground state.", "Its volume ends 5% smaller than in the measured structure from which it began. The calculation leaves out thermal and zero-point expansion."]}, "run_times": {"this_property": ["Our DFT code, r²SCAN+rVV10 single point with Bader charges (60 atoms, 72 k-points): 33 s on 16 vCPUs (AMD EPYC)."]}}